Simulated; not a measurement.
{"formula": "C6H5ClIN", "space_group": "P2_12_12_1", "property": "effective masses", "method": {"name": "r²SCAN+rVV10 without spin–orbit coupling or phonons, as the bare bands' conductivity masses, averaged over each edge's carriers at 300 K", "program": "The DFT code and BoltzTraP2 26.3.1"}, "notes": ["A carrier's mass is the harmonic mean over directions.", "The distance to the next band is the least at one k-point, among the states within 0.1 eV of the edge.", "Values are capped at 50 mₑ. A heavier mass is only rough, and the interpolation's noise can make it far too light.", "Coordinates of k are in the reciprocal axes of the conventional cell.", "The remaining notes are on the crystal's structure and ground state.", "In a crystal of molecules, the gap in r²SCAN+rVV10 was typically 35 to 45% narrower than by G₀W₀ in our tests."], "structure": {"cell": {"a": 4.093, "b": 11.256, "c": 15.711}, "sites": [["C", "4a", 0.0227, 0.0363, 0.4771], ["C", "4a", 0.0422, 0.5929, 0.1685], ["C", "4a", 0.0789, 0.1171, 0.412], ["C", "4a", 0.1511, 0.4305, 0.0364], ["C", "4a", 0.2142, 0.4892, 0.1847], ["C", "4a", 0.2333, 0.5906, 0.6191], ["H", "4a", 0.0933, 0.6708, 0.631], ["H", "4a", 0.1134, 0.711, 0.4862], ["H", "4a", 0.2161, 0.1977, 0.4236], ["H", "4a", 0.19, 0.5286, 0.7477], ["H", "4a", 0.2012, 0.3773, 0.9133], ["N", "4a", 0.1985, 0.3457, 0.9737], ["I", "4a", 0.2032, 0.0791, 0.5983], ["Cl", "4a", 0.0203, 0.1962, 0.2505]], "relaxed_in": "r²SCAN+rVV10", "starting_structure": "a measured one from the Crystallography Open Database"}, "values": {"electron_mass_mₑ": 4.1, "electron_masses_by_direction_mₑ": {"along c": 1.8, "along a": 6.9, "along b": 41}, "electron_density_of_states_mass_mₑ": 6.9, "effective_density_of_conduction_states_at_300_K_per_cm3": 4.6e+20, "conduction_bottom_at": "zone-boundary point k = (0.5, 0.5, 0)", "distance_to_the_next_conduction_band_eV": 0.0, "hole_mass_mₑ": 5.6, "hole_masses_by_direction_mₑ": {"along a": 1.9, "along c": "over 50", "along b": "over 50"}, "hole_density_of_states_mass_mₑ": 7.8, "effective_density_of_valence_states_at_300_K_per_cm3": 5.4e+20, "valence_top_at": "Γ", "distance_to_the_next_valence_band_eV": 0.0}, "ground_state": {"method": "r²SCAN+rVV10", "program": "dft", "energy_above_hull_meV_per_atom": 293, "magnetic_order": "none"}, "notes_on_the_results": {"notes": ["Two bands meet at the conduction bottom, to within 5 meV.", "Holes, whose edge lies at Γ: 1.94 mₑ along a, 95 along c and 160 along b, with a harmonic mean of 5.64. Their density-of-states mass, with all bands and valleys, is 7.76 mₑ. At the edge's own wavevector, the next band lies 0.02 eV lower. Among the states within 0.1 eV of the edge, that vertical distance falls to zero."], "on_the_method": {"known_error": "We have no test on crystals of molecules or on bands as narrow as its electrons' and holes', whose masses depend strongly on the functional, and whose real carriers often hop as small polarons."}}, "run_times": {"this_property": ["r²SCAN+rVV10 single point with band energies, 7 runs (56 atoms, 12 k-points): from 7 s (bands at 1 k-point) to 8.6 min (bands at 320 k-points) on 16 vCPUs, summing to 14 min.", "BoltzTraP2, band interpolation and Boltzmann transport (56 atoms, 11 bands, 388 irreducible k-points): 11 s on 4 vCPUs (AMD EPYC).", "Together these used 3.8 vCPU-hours."]}}